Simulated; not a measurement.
{"formula": "Fe3Si", "space_group": "Fm-3m", "property": "the elastic constants, and the bulk, shear and Young's moduli", "method": {"name": "small strains, starting from the crystal as relaxed in AM05", "program": "VASP 6.6.1", "run_in": "AM05", "as_run": ["VASP strained the relaxed crystal, in AM05."], "in_general": "The cell is strained slightly along each independent direction, its atoms are relaxed, and the elastic constants are read from the stresses, in the ground state's own method and magnetic order. The moduli are Hill's means for a dense polycrystal at 0 K. They say how a perfect crystal gives at first, and nothing of when it yields or breaks. Our DFT code, VASP or ABINIT gives the forces and stresses, and our own scripts fit the constants to them. Outside our DFT code they also relax the atoms, and they correct VASP's stress for its cutoff."}, "notes": ["VASP strained the relaxed crystal, in AM05."], "structure": {"cell": {"a": 5.522}, "sites": [["Fe", "4a", 0, 0, 0], ["Fe", "8c", 0.25, 0.25, 0.25], ["Si", "4b", 0.5, 0.5, 0.5]], "relaxed_in": "AM05", "starting_structure": "a measured one from the Crystallography Open Database"}, "values": {"bulk_modulus_in_GPa": 225, "shear_modulus_in_GPa": 114, "Young's_modulus_in_GPa": 293}, "notes_on_the_results": {"notes": ["Elastic constants in GPa (atoms relaxed under strains of about 2%): C₁₁ = 312, C₁₂ = 181, C₄₄ = 166.", "A polycrystal, by Hill's mean: bulk modulus 225 GPa, shear modulus 114 GPa, Young's modulus 293 GPa, Poisson's ratio 0.28."]}, "run_times": {"this_calculation": ["The learned potential PET-OMat, finite-difference Hessian to precondition DFT's relaxation, 3 runs (4 atoms): 1 to 10 s each on 4 vCPUs (AMD EPYC), summing to 21 s.", "VASP, AM05 relaxation in a fixed cell for the elastic constants, 3 runs (4 atoms, 19×19×19 k-mesh, spin-polarised): from 1.7 min (1 step) to 15 min (3 steps) on 16 vCPUs (AMD EPYC), summing to 31 min.", "Together these used 8.2 vCPU-hours."]}}